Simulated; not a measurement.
{"what": "Modifying a surface, as before an etch: O replaced by 2 Br, on a rearranged form of bare monoclinic HfO₂(001)", "coverage": "6 exchanges in the cell, which is 5.7 per nm², or 3/2 for each (1×1) cell of the unreconstructed face", "series": "The coverage changes, through 1, 3 and 6 in the cell.", "method": "Plane-wave PAW DFT in our DFT code, with a smooth cutoff centred on 570 eV, a Γ-centred 2×2 mesh, a dipole correction, and Gaussian smearing of 0.02 eV, extrapolated to zero. Slabs and gases were relaxed in r²SCAN+rVV10. RPBE, rev-vdW-DF2 and HSE06 are single points on the r²SCAN+rVV10 structures and lattice, and of those only rev-vdW-DF2 has dispersion. The cell keeps the untreated lattice, so a modified layer can be strained. Energies have no zero-point, thermal or spin–orbit terms, and none is a barrier. Each slab's energy had a search for lower electronic states, spin-polarised ones included (a lighter one in HSE06). Each gas is the lowest of a few shapes, in each functional's own lowest spin, which needn't be the measured ground state.", "starting_surface": "Hf₃₂O₆₄, over 105.5 Å². The slab was cut from the bulk crystal, with 4 trilayers, of which the lowest is held. Its back is bare and relaxed. All that, and any count in its name, describes the surface as it was first made. A further search with nothing added, on learned potentials and then in DFT, found a rearranged form, which is the start here. Its energy against the first, in eV a cell, is -0.35 in r²SCAN+rVV10, -0.07 in RPBE and -0.15 in rev-vdW-DF2. Back bonds broken: 2 Hf–O. New ones: 2 Hf–O. A real surface needn't have this form.", "search": "Basin hopping with short anneals, on the learned potentials PET-MAD-XS and PET-MAD-S (1.6), which have no spin, tried 12,322 structures, with the added atoms on the surface, in its bonds and beneath it. From the lowest, 200 more were tried on another learned potential. The lowest from a search that began on the surface as it was first made was a start and a candidate too. The lowest structures on like materials and with other added elements were also tried here, first on a learned potential. The surface's own atoms could move, but none was added or lost beyond the exchange, which fixes only the net composition. A structure didn't count if a molecule had come off, if two like added atoms had bonded, if one lay among the held atoms, or if it stood over 6 Å above the starting top. DFT calculated 22 of them and relaxed 15, with PET-MAD-S choosing the optimiser's steps. The lowest in this cell needn't be the real surface's form, nor one that it can reach.", "known_errors": "This surface's values haven't been checked against measurements. On elemental metals, r²SCAN+rVV10 overbound 14 measured adatoms by a mean 12% of their bonds (0.41 eV), and RPBE erred by 5%. Against nine measured enthalpies of reactions among main-group gases, the bare electronic energies were off by a mean 2% (0.16 eV) in r²SCAN+rVV10, 8% in RPBE, 5% in rev-vdW-DF2 and 2% in HSE06. Against four of tungsten's fluorides, which also lack spin–orbit coupling, r²SCAN+rVV10 overbound by a mean 7% (0.9 eV). Removal energies haven't been checked against measurements, and aren't etch rates. They can jump by several eV between coverages, with how well the hole heals. Of about 1,600 whose remaining atoms another calculation also reached, a fifth were over 10% lower with the rest in its lowest known form. RPBE's removal energies can be far below the others'. In one test each on Si, TiN and HfO₂, relaxing the slabs in RPBE at its own volume raised them by 1, 5 and 19% (up to 0.65 eV), which closed under a fifth of that difference. A second search, twice as hard and from another seed, ended over 0.05 eV a cell above or below the first in 3 of 78 plain overlayers, and in 33 of 76 rebuilt layers. Those 33 differed by a median 3% of the mean reaction energy (0.04 eV), and four by over 10%. On the same structures and one k-point, VASP differed from our DFT code by a mean 0.7% in both 173 reaction energies (0.01 eV) and 100 removal energies (0.03 eV). Lower structures can still have been missed. A rebuilt layer's shift of levels depends on the structure that its search ended in, which all the methods share. In 76 such layers a second search moved it by a mean 22% (0.24 eV) in r²SCAN+rVV10, and by up to 2 eV, with a change of sign. It moved 78 plain overlayers' shifts by a mean 4%, and seven of those by 0.05 to 0.5 eV.", "lowest_structure_in_r²SCAN+rVV10": "Back bonds broken in the cell, besides those of the atoms that were exchanged: 5. Added atoms that lie beneath a neighbour: 1. Atoms other than H, N, O, S and halogens that lie over 1.2 Å from the starting places that they best match: 2 Hf (up to 4.9 Å; 2 lifted by over 1.5 Å, and at most 3.1). New bonds among the surface's own atoms: 4 Hf–O.", "reaction_energies_eV (negative is downhill)": [{"reaction": "O(surface) + 2 HBr(g) → 2 Br(surface) + H₂O(g)", "mean_from_the_starting_surface": {"r²SCAN+rVV10": -1.26, "RPBE": -0.49, "rev-vdW-DF2": -1.06, "HSE06": -0.96}, "methods_on_its_sign": "they agree", "mean_from_3_to_6_in_the_cell": {"r²SCAN+rVV10": -0.55, "RPBE": -0.06, "rev-vdW-DF2": -0.46, "HSE06": -0.37}}, {"reaction": "O(surface) + Br₂(g) → 2 Br(surface) + 1/2 O₂(g)", "mean_from_the_starting_surface": {"r²SCAN+rVV10": 0.18, "RPBE": 0.92, "rev-vdW-DF2": 0.48, "HSE06": 0.56}, "methods_on_its_sign": "they agree"}], "taking_off_an_atom": {"about": "The energy to take one atom of the surface into the gas, alone or with ligands from within 5 Å. PET-MAD-S ranked up to 12 unlike atoms that have enough within that reach, mostly with only their own and the nearest others, and DFT relaxed what the easiest of those left behind. That had no further search, so each value is an upper bound on its reaction's energy in this cell. A lone atom was taken from a modified site. Bonds and moves are net changes, since a like atom can drop into the hole. Only these products were tried.", "from_this_surface": [{"leaves_as": "HfBr₄(g)", "its_unpaired_electrons_in_r²SCAN+rVV10": 0, "energy_eV": {"r²SCAN+rVV10": 2.65, "RPBE": -0.2, "rev-vdW-DF2": 2.18, "HSE06": 1.23}, "methods_on_the_sign": "they disagree, though the two with dispersion agree", "bonds_cut": {"Hf–O": 2, "Hf–Br": 3}, "its_ligands": "It had 4 of its 4 ligands already.", "atoms_tried": 6, "largest_move_of_the_rest_Å": 1.59}]}, "the_modified_layer": {"about": "All in r²SCAN+rVV10, as means over each group. For the surface's own atoms, two numbers are the values before and after the modification. Bonds are judged by distance. A back bond joins two of the starting surface's atoms, other than H and terminal groups, and counts as broken once it's 25% longer or another atom has gone into it. ICOHP (more negative for a stronger covalent bond, and not a bond energy) and the bond order ICOBI come from our DFT code's own, still provisional projection, and compare only between bonds of the same elements. Bader's charges are left out where their basins are in doubt. Löwdin's depend on the projection, and show only trends.", "added_atoms": [{"atoms": "7 Br, bonded to 2 Hf", "height_over_those_Å": 1.64, "Bader_charge_e": -0.63, "Löwdin_charge_e": -0.22, "Br–Hf": {"length_Å": 2.745, "range_Å": [2.61, 2.9], "ICOHP_eV": -3.05, "ICOBI": 0.51}}, {"atoms": "4 Br, bonded to 1 Hf", "height_over_those_Å": 0.95, "Bader_charge_e": -0.58, "Löwdin_charge_e": -0.24, "Br–Hf": {"length_Å": 2.485, "ICOHP_eV": -5.38, "ICOBI": 1.06}}, {"atoms": "1 Br, bonded to 3 Hf, with at least one of those over 0.6 Å above it", "height_over_those_Å": 0.62, "Bader_charge_e": -0.64, "Löwdin_charge_e": -0.21, "Br–Hf": {"length_Å": 2.896, "range_Å": [2.83, 2.94], "ICOHP_eV": -2.1, "ICOBI": 0.36}}], "lowest_and_highest_added_atom_over_the_starting_top_Å": [-1.25, 3.8], "mean_distance_to_the_nearest_like_added_atom_Å": {"Br": 3.47}, "the_surface's_atoms": [{"atoms": "3 Hf, bonded to 1 Br of the added atoms", "rise_Å": -0.01, "Bader_charge_e": [2.7, 2.69], "change_of_Löwdin_charge_e": -0.06, "back_bonds_an_atom": {"before": 6.3, "kept": 5.7, "lost_in_the_exchange": 0.7, "new": {"O": 0.3}}, "kept_back_bonds": {"to": "O", "length_Å": [2.132, 2.138], "ICOHP_eV": [-4.79, -4.6], "ICOBI": [0.586, 0.552]}}, {"atoms": "4 Hf, bonded to 2 Br of the added atoms", "rise_Å": -0.08, "Bader_charge_e": [2.65, 2.6], "change_of_Löwdin_charge_e": -0.11, "back_bonds_an_atom": {"before": 5.8, "kept": 4.2, "broken": 0.2, "lost_in_the_exchange": 1.2}, "kept_back_bonds": {"to": "O", "length_Å": [2.152, 2.087], "ICOHP_eV": [-4.54, -5.3], "ICOBI": [0.549, 0.659]}}, {"atoms": "1 Hf, bonded to 3 Br of the added atoms", "rise_Å": 0.04, "Bader_charge_e": [2.67, 2.55], "change_of_Löwdin_charge_e": -0.22, "back_bonds_an_atom": {"before": 6.0, "kept": 4.0, "lost_in_the_exchange": 2.0}, "kept_back_bonds": {"to": "O", "length_Å": [2.143, 2.165], "ICOHP_eV": [-4.46, -4.77], "ICOBI": [0.548, 0.613]}}, {"atoms": "1 lifted Hf, bonded to 3 Br of the added atoms", "rise_Å": 3.12, "Bader_charge_e": [2.63, 2.43], "change_of_Löwdin_charge_e": -0.33, "back_bonds_an_atom": {"before": 5.0, "kept": 0.0, "broken": 2.0, "lost_in_the_exchange": 3.0, "new": {"O": 2.0}}}, {"atoms": "1 lifted Hf, bonded to 4 Br of the added atoms", "rise_Å": 2.78, "Bader_charge_e": [2.65, 2.42], "change_of_Löwdin_charge_e": -0.41, "back_bonds_an_atom": {"before": 5.0, "kept": 1.0, "broken": 2.0, "lost_in_the_exchange": 2.0, "new": {"O": 1.0}}, "kept_back_bonds": {"to": "O", "length_Å": [2.006, 2.166], "ICOHP_eV": [-6.48, -3.95], "ICOBI": [0.846, 0.511]}}], "broken_back_bonds_in_the_cell": 5}, "levels_eV": {"about": "The edges are the highest filled and lowest empty levels on the mesh, from the vacuum over the top face. The whole slab's are often states of its untreated back, so the upper half's take only levels with a third or more of their weight above about the starting slab's middle, and can jump by 1 eV or more as a level crosses that share. They are a thin slab's, which may be surface states, and aren't the bulk's ionisation energy or electron affinity.", "edges": {"r²SCAN+rVV10": {"before": {"whole_slab": [-7.71, -3.46], "upper_half": [-8.09, -3.24]}, "after": {"whole_slab": [-7.46, -4.0], "upper_half": [-7.46, -4.0]}}, "HSE06": {"before": {"whole_slab": [-8.45, -3.1], "upper_half": [-8.83, -2.92]}, "after": {"whole_slab": [-7.96, -3.65], "upper_half": [-7.96, -3.65]}}}, "rise_of_the_vacuum_level_over_the_held_atoms'_potential": {"r²SCAN+rVV10": 0.5, "RPBE": 0.53, "rev-vdW-DF2": 0.4, "HSE06": 0.48}}, "other_structures": {"others_that_r²SCAN+rVV10_relaxed_to_within_0.01_to_0.2_eV_a_cell": 5, "some_with_other_sites_or_bonds (which needn't be the next lowest)": [{"r²SCAN+rVV10_energy_above_this_one_eV_a_cell": 0.26, "added_atoms": "7 Br bonded to 1 Hf; 4 Br bonded to 2 Hf; 1 Br bonded to 2 Hf, with at least one of those over 0.6 Å above it. Broken bonds of the surface's own: 5. New ones: 5."}]}, "structure": {"about": "Relaxed in r²SCAN+rVV10, in Cartesian Å, and without its 56 deepest atoms.", "cell": [[10.179, 0.0, 0.0], [0.0, 10.368, 0.0], [0.0, 0.0, 29.0]], "added": ["Br 8.65 5.14 15.83", "Br 2.12 4.94 15.65", "Br 9.18 8.97 15.01", "Br 5.61 7.18 14.60", "Br 10.00 2.11 14.44", "Br 3.18 2.13 12.81", "Br 2.06 9.09 12.71", "Br 6.89 4.06 12.70", "Br 2.52 5.54 12.33", "Br 7.53 0.51 12.33", "Br 0.21 1.07 10.83", "Br 5.17 6.41 10.78"], "others": ["Hf 8.05 7.01 14.07", "Hf 0.42 4.46 13.88", "O 9.51 5.95 13.15", "O 7.80 7.23 12.06", "O 0.16 4.05 11.77", "O 5.18 9.39 11.63", "Hf 8.88 5.49 11.18", "Hf 3.81 0.18 11.06", "Hf 6.78 8.52 10.88", "Hf 1.71 3.21 10.76", "Hf 6.88 2.48 10.57", "Hf 1.78 7.70 10.49", "O 0.05 6.74 10.41", "O 5.12 1.56 10.36", "O 8.32 3.86 9.87", "O 3.18 9.09 9.74", "O 8.25 9.07 9.59", "O 3.16 3.91 9.59", "O 7.94 6.35 9.43", "O 2.81 1.27 9.42", "O 7.82 1.36 9.22", "O 2.72 6.56 9.19", "O 0.75 3.66 9.03", "O 5.94 3.55 9.03", "O 0.82 8.72 9.00", "O 5.85 8.84 8.99", "Hf 9.33 7.57 8.50", "Hf 4.29 2.40 8.50", "Hf 9.40 2.40 8.45", "Hf 4.36 7.58 8.41", "Hf 7.15 4.93 8.16", "Hf 2.05 10.15 8.11", "Hf 7.20 10.11 8.05", "Hf 2.12 4.94 8.04"]}, "run_times": ["r²SCAN+rVV10 relaxation of the starting surface in our DFT code, with other functionals' single points, 2 runs (96 atoms): 621 to 896 s each on 16 vCPUs (AMD EPYC).", "r²SCAN+rVV10 relaxations of a gas in our DFT code, with other functionals' single points, 5 runs (2 to 5 atoms): 143 to 800 s each on 8 vCPUs (AMD EPYC).", "r²SCAN+rVV10 relaxations with the treatment undone, in our DFT code (96 atoms): 288 s on 16 vCPUs (Intel Xeon 6975P-C).", "HSE06 single points in our DFT code, from r²SCAN+rVV10's states, 2 runs (96 to 97 atoms): 2,019 to 4,821 s each on 32 vCPUs (AMD EPYC 9755, Intel Xeon).", "basin hopping on the learned potentials PET-MAD-XS and PET-MAD-S (1.6), 3 runs (102 atoms): 1,768 to 2,122 s each on 16 vCPUs (AMD EPYC, Intel Xeon).", "random changes to structures, with no calculation: 9 s on 4 vCPUs (AMD EPYC).", "relaxations with a learned potential, and not DFT, 3 runs (102 atoms): 2 to 38 s each on one shared H100.", "r²SCAN+rVV10 relaxations of a coverage's candidates in our DFT code, with other functionals' single points (102 atoms): 2,944 s on 16 vCPUs (AMD EPYC).", "r²SCAN+rVV10 relaxations of the surfaces that products leave behind, in our DFT code, with other functionals' single points (97 atoms): 958 s on 16 vCPUs (Intel Xeon 6975P-C)."]}